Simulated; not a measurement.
{"formula": "Ag3Zn2", "space_group": "Immm", "property": "orbital make-up of the electronic states", "method": {"name": "r²SCAN, with Löwdin's projections of the states", "program": "our DFT code", "known_error": "In our tests on 61 crystals, our DFT code and VASP agreed within 0.05 eV on a centre and 1 point on a share nine times in ten, but another choice of orbitals often changes a share by 10 to 60% of itself, and typically moves a centre by 0.1 eV, or by 0.3 for an early metal's d and 0.7 for a metal's p."}, "notes": ["Our DFT code projects the states on free atoms' orbitals, made orthogonal by Löwdin's method, and our own script averages over energy, so counts and shares are approximate.", "A shell's centre is the mean energy of the middle 80% of its filled states, over all its element's atoms, and its marks are the means around their 10% and 90% points. Its count includes its share of the bonds, so a formally empty shell has one too.", "In our tests against measurement (in arXiv:1505.05245 and arXiv:2007.11150), r²SCAN put the d states of Zn and Cd 1.6 to 3.2 eV too high.", "Energies are from the Fermi level, and states are counted down to −12 eV, or −17 for Zn 3d. A shell may have gaps between its marks, so its centre is a mean and needn't be a level. Weight in a distant band can pull a mark far out, and the centre too.", "Densities of states are of both spins, and are converged to about 5%, except beside narrow peaks and in dips. Those at the Fermi level are averaged over about 0.1 eV, so beside a steep edge they take in its tail."], "caution": "Some of these results are doubtful; see the notes after them.", "structure": {"cell": {"a": 2.99, "b": 3.558, "c": 14.936}, "sites": [["Ag", "2a", 0, 0, 0], ["Ag", "4i", 0, 0, 0.194], ["Zn", "4i", 0, 0, 0.4002]], "relaxed_in": "r²SCAN", "starting_structure": "a calculated one from the Alexandria database"}, "values": {"filled_shells": {"Ag 4d": {"electrons_per_atom": 9.9, "centre_eV": -5.23, "lower_mark_eV": -6.7, "upper_mark_eV": -4.1}, "Zn 3d": {"electrons_per_atom": 10.0, "centre_eV": -7.81, "lower_mark_eV": -8.1, "upper_mark_eV": -6.9}}, "states_at_the_fermi_level_per_eV_per_atom": 0.25, "mean_states_per_eV_per_atom_in_ranges_from_the_fermi_level": {"−1.5 to 0 eV": 0.27, "−0.3 to 0 eV": 0.26, "0 to 0.3 eV": 0.25, "0 to 1.5 eV": 0.23}, "shares_at_the_fermi_level_percent": {"Ag 4d": 9, "Zn 3d": 1, "the rest": 90}, "states_at_the_fermi_level_per_eV_per_atom_of_its_element": {"Ag 4d": 0.038, "Zn 3d": 0.004}}, "ground_state": {"method": "r²SCAN", "program": "our DFT code", "energy_above_hull_meV_per_atom": 17, "magnetic_order": "none"}, "notes_on_the_results": {"notes": ["Within 1.5 eV of the Fermi level the density of states, per eV and atom and averaged over about 0.1 eV, is highest (0.28) at −1.15 eV. Within 1.5 eV of the Fermi level it is lowest (0.21) at the upper end of that range.", "The rest of the states lies in shells that aren't named, such as most elements' outer s, or in no orbital, as between the atoms. At the Fermi level it is so large that the named shells are a poor description. Most metals' empty p shells aren't projected on, so their neighbours' counts and shares take in part of that weight."]}, "run_times": {"this_property": ["Our DFT code, r²SCAN single point with density of states (5 atoms, 12×12×12 k-mesh, 22×22×22 k-mesh for the density of states): 40 s on 16 vCPUs (Intel Xeon)."]}}